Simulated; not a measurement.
{"formula": "Sc3Ni2IrAl3", "space_group": "P-62m", "property": "orbital make-up of the electronic states", "method": {"name": "r²SCAN, with Löwdin's projections of the states", "program": "our DFT code", "known_error": "In our tests on 61 crystals, our DFT code and VASP agreed within 0.05 eV on a centre and 1 point on a share nine times in ten, but another choice of orbitals often changes a share by 10 to 60% of itself, and typically moves a centre by 0.1 eV, or by 0.3 for an early metal's d and 0.7 for a metal's p."}, "notes": ["Our DFT code projects the states on free atoms' orbitals, made orthogonal by Löwdin's method, and our own script averages over energy, so counts and shares are approximate.", "A shell's centre is the mean energy of the middle 80% of its filled states, over all its element's atoms, and its marks are the means around their 10% and 90% points. Its count includes its share of the bonds, so a formally empty shell has one too.", "Energies are from the Fermi level, and states are counted down to −12 eV, or −17 for Sc 3d and Al 3p. A shell may have gaps between its marks, so its centre is a mean and needn't be a level. Weight in a distant band can pull a mark far out, and the centre too.", "Densities of states are of both spins, and are converged to about 5%, except beside narrow peaks and in dips. Those at the Fermi level are averaged over about 0.1 eV, so beside a steep edge they take in its tail.", "The rest of the states lies in shells that aren't named, such as most elements' outer s, or in no orbital, as between the atoms. Most metals' empty p shells aren't projected on, so their neighbours' counts and shares take in part of that weight.", "The d shell of Sc is wide enough to take in part of the neighbours' states, so its weight in the filled states and at the Fermi level can be too high.", "These states are calculated without spin–orbit coupling, which would split Ir 5d."], "values": {"filled_shells": {"Sc 3d": {"electrons_per_atom": 1.8, "centre_eV": -2.01, "lower_mark_eV": -4.7, "upper_mark_eV": -0.2}, "Ni 3d": {"electrons_per_atom": 8.9, "centre_eV": -2.02, "lower_mark_eV": -2.7, "upper_mark_eV": -1.2}, "Ir 5d": {"electrons_per_atom": 8.2, "centre_eV": -3.18, "lower_mark_eV": -5.0, "upper_mark_eV": -1.6}, "Al 3p": {"electrons_per_atom": 2.4, "centre_eV": -3.15, "lower_mark_eV": -6.4, "upper_mark_eV": -0.4}}, "states_at_the_fermi_level_per_eV_per_atom": 0.77, "mean_states_per_eV_per_atom_in_ranges_from_the_fermi_level": {"−1.5 to 0 eV": 0.6, "−0.3 to 0 eV": 0.74, "0 to 0.3 eV": 0.87, "0 to 1.5 eV": 0.57}, "shares_at_the_fermi_level_percent": {"Sc 3d": 42, "Al 3p": 24, "Ni 3d": 12, "Ir 5d": 5, "the rest": 16}, "states_at_the_fermi_level_per_eV_per_atom_of_its_element": {"Sc 3d": 0.98, "Ni 3d": 0.43, "Ir 5d": 0.38, "Al 3p": 0.56}}, "structure": {"cell": {"a": 6.643, "c": 3.872}, "sites": [["Sc", "3f", 0.4162, 0, 0], ["Ni", "2d", "1/3", "2/3", 0.5], ["Ir", "1a", 0, 0, 0], ["Al", "3g", 0.7497, 0, 0.5]], "relaxed_in": "r²SCAN", "starting_structure": "a calculated one from the Open Quantum Materials Database"}, "ground_state": {"method": "r²SCAN", "program": "our DFT code", "energy_above_hull_meV_per_atom": 77, "magnetic_order": "none"}, "notes_on_the_results": {"notes": ["Within 1.5 eV of the Fermi level the density of states, per eV and atom and averaged over about 0.1 eV, is highest (0.96) at the lower end of that range. Within 1.5 eV of the Fermi level it is lowest (0.31) at +1.30 eV."]}, "run_times": {"this_property": ["Our DFT code, r²SCAN single point with density of states (9 atoms, 324 k-points, 2,448-point k-mesh for the density of states): 20 s on 16 vCPUs (AMD EPYC)."]}}